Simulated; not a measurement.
{"formula": "NiPt6Ga2", "space_group": "C2/m", "property": "orbital make-up of the electronic states", "method": {"name": "r²SCAN, with Löwdin's projections of the states", "program": "our DFT code", "known_error": "In our tests on 61 crystals, our DFT code and VASP agreed within 0.05 eV on a centre and 1 point on a share nine times in ten, but another choice of orbitals often changes a share by 10 to 60% of itself, and typically moves a centre by 0.1 eV, or by 0.3 for an early metal's d and 0.7 for a metal's p."}, "notes": ["Our DFT code projects the states on free atoms' orbitals, made orthogonal by Löwdin's method, and our own script averages over energy, so counts and shares are approximate.", "A shell's centre is the mean energy of the middle 80% of its filled states, over all its element's atoms, and its marks are the means around their 10% and 90% points. Its count includes its share of the bonds, so a formally empty shell has one too.", "Energies are from the Fermi level, and states are counted down to −12 eV, or −17 for Ga 4s and Ga 4p. A shell may have gaps between its marks, so its centre is a mean and needn't be a level. Weight in a distant band can pull a mark far out, and the centre too.", "Densities of states are of both spins, and are converged to about 5%, except beside narrow peaks and in dips. Those at the Fermi level are averaged over about 0.1 eV, so beside a steep edge they take in its tail.", "The rest of the states lies in shells that aren't named, such as most elements' outer s, or in no orbital, as between the atoms. Most metals' empty p shells aren't projected on, so their neighbours' counts and shares take in part of that weight.", "These states are calculated without spin–orbit coupling, which would split Pt 5d.", "The remaining notes are on the crystal's structure and ground state.", "r²SCAN can give a metal moments that are too large, or that the real one lacks, and can choose the wrong order."], "values": {"filled_shells": {"Ni 3d": {"electrons_per_atom": 8.7, "centre_eV": -2.25, "lower_mark_eV": -4.6, "upper_mark_eV": -0.8}, "Pt 5d": {"electrons_per_atom": 9.0, "centre_eV": -3.54, "lower_mark_eV": -6.1, "upper_mark_eV": -1.1}, "Ga 4s": {"electrons_per_atom": 1.2, "centre_eV": -7.86, "lower_mark_eV": -9.9, "upper_mark_eV": -2.5}, "Ga 4p": {"electrons_per_atom": 2.3, "centre_eV": -4.81, "lower_mark_eV": -7.6, "upper_mark_eV": -1.3}}, "states_at_the_fermi_level_per_eV_per_atom": 0.59, "mean_states_per_eV_per_atom_in_ranges_from_the_fermi_level": {"−1.5 to 0 eV": 0.89, "−0.3 to 0 eV": 0.57, "0 to 0.3 eV": 0.63, "0 to 1.5 eV": 0.44}, "shares_at_the_fermi_level_percent": {"Pt 5d": 66, "Ni 3d": 16, "Ga 4p": 8, "Ga 4s": 2, "the rest": 9}, "states_at_the_fermi_level_per_eV_per_atom_of_its_element": {"Ni 3d": 0.83, "Pt 5d": 0.58, "Ga 4s": 0.047, "Ga 4p": 0.21}}, "structure": {"cell": {"a": 8.532, "b": 4.015, "c": 8.064, "beta": 107.43}, "sites": [["Ni", "2a", 0, 0, 0], ["Pt", "4i", 0.0031, 0, 0.6818], ["Pt", "4i", 0.3331, 0, 0.4395], ["Pt", "4i", 0.348, 0, 0.0885], ["Ga", "4i", 0.3284, 0, 0.7663]], "relaxed_in": "r²SCAN", "starting_structure": "a calculated one from the Alexandria database"}, "ground_state": {"method": "r²SCAN", "program": "our DFT code", "energy_above_hull_meV_per_atom": 66, "magnetic_order": "antiferromagnetic"}, "notes_on_the_results": {"notes": ["Within 1.5 eV of the Fermi level the density of states, per eV and atom and averaged over about 0.1 eV, is highest (1.55) at the lower end of that range. Within 1.5 eV of the Fermi level it is lowest (0.28) at the upper end of that range."]}, "run_times": {"this_property": ["Our DFT code, r²SCAN single point with density of states (18 atoms, 10×10×10 k-mesh, 18×18×18 k-mesh for the density of states, spin-polarised): 15 min on 16 vCPUs (Intel Xeon)."]}}